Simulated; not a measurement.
{"formula": "Ca6Cu2Ag", "space_group": "Immm", "property": "electric field gradients and quadrupole couplings", "method": {"name": "r²SCAN", "program": "dft", "known_error": "In our tests on 74 crystals, 83 quadrupole couplings of various elements lay typically 10% from the measured ones, and within 25% four times in five, though small ones can be far off."}, "notes": ["The gradients are for atoms at rest. Vzz is the tensor's principal value of largest size. A coupling is the size of eQVzz/h, for the isotope's tabulated quadrupole moment Q (Stone, IAEA, INDC(NDS)-0833, 2021). A site's number counts its element's sites in the structure's order."], "values": {"sites": {"Ca1": {"Vzz_1e21_V_per_m2": 1.03, "asymmetry": 0.31, "isotope": "43Ca", "quadrupole_coupling_size_MHz": 1.01, "highest_NQR_line_MHz": 0.215}, "Ca2": {"Vzz_1e21_V_per_m2": 0.92, "asymmetry": 0.16, "isotope": "43Ca", "quadrupole_coupling_size_MHz": 0.911, "highest_NQR_line_MHz": 0.195}, "Ca3": {"Vzz_1e21_V_per_m2": -1.43, "asymmetry": 0.08, "isotope": "43Ca", "quadrupole_coupling_size_MHz": 1.41, "highest_NQR_line_MHz": 0.303}, "Cu1": {"Vzz_1e21_V_per_m2": -2.76, "asymmetry": 0.57, "Vzz_axis": "along b (towards a neighbouring Cu)", "isotope": "63Cu", "quadrupole_coupling_size_MHz": 14.7, "highest_NQR_line_MHz": 7.72}, "Cu2": {"Vzz_1e21_V_per_m2": 2.64, "asymmetry": 0.24, "Vzz_axis": "along a", "isotope": "63Cu", "quadrupole_coupling_size_MHz": 14.0, "highest_NQR_line_MHz": 7.08}, "Ag1": {"Vzz_1e21_V_per_m2": null}, "Ag2": {"Vzz_1e21_V_per_m2": 3.34, "asymmetry": 0.7}}}, "structure": {"cell": {"a": 9.819, "b": 10.069, "c": 10.74}, "sites": [["Ca", "8l", 0, 0.3038, 0.2321], ["Ca", "8m", 0.1979, 0, 0.1753], ["Ca", "8n", 0.2842, 0.318, 0], ["Cu", "4g", 0, 0.1245, 0], ["Cu", "4i", 0, 0, 0.3872], ["Ag", "2b", 0, 0.5, 0.5], ["Ag", "2d", 0.5, 0, 0.5]], "relaxed_in": "r²SCAN", "starting_structure": "a calculated one from the Alexandria database"}, "ground_state": {"method": "r²SCAN", "program": "dft", "energy_above_hull_meV_per_atom": 44, "magnetic_order": "none"}, "notes_on_the_results": {"notes": ["In 10²¹ V/m², Vzz comes out as +0.62 (asymmetry 0.11) at Ag1. That isn't given as a value, since it changes much with the k-points.", "By Löwdin's projections, Cu1's d orbitals hold 9.78 electrons, and dxy + dx²−y² − (dxz + dyz)/2 − dz² is 0.00, with z along the axis of Vzz; Cu2's d orbitals hold 9.79 electrons, and dxy + dx²−y² − (dxz + dyz)/2 − dz² is 0.00, with z along the axis of Vzz. These counts move charge from anions to cations, so they compare only between sites with like neighbours, and to about 0.03 electron. A positive imbalance makes Vzz more positive, but uneven p orbitals, which aren't counted, often outweigh it.", "At Ca1, Ca2, Ca3 and Ag2, a coarser mesh of k-points may change the gradient by up to a quarter, or by 0.04 × 10²¹ V/m² where it is small."]}, "run_times": {"this_property": ["r²SCAN single point with electric field gradients, 2 runs (18 atoms): 38 s (192 k-points) and 49 s (384 k-points) on 16 vCPUs (Intel Xeon).", "r²SCAN single point (18 atoms, 192 k-points): 25 s on 16 vCPUs (AMD EPYC).", "Together these used 30 vCPU-minutes."]}}